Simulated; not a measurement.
{"formula": "NiRhPd14", "space_group": "Amm2", "property": "magnetic ground state among collinear orders", "method": {"name": "r²SCAN", "program": "dft", "known_error": "On metals of V to Ni other than oxides and halides in our tests, it told rightly whether a magnet has a net moment or is an antiferromagnet in 82 of 96, made strong magnets' net moments 14% too large on average, and gave moments to 13 of 22 that have no magnetic order. Its competing phases and elements may have used any of our builds. Put on one zero, their energies agreed within 0.13 meV per atom in nine of ten, but about one magnetic run in fifty ended in another state."}, "notes": ["The moments are spins alone, and a site's is that within a sphere whose radius is about 0.4 of its atom's shortest bond.", "A label such as Pd1 counts that element's sites, in the structure's order.", "Moments that are too large can reverse the polarisation's sign, as they do in iron.", "In our tests r²SCAN made most magnetic metals' net moments too large, a few by over half. A weak moment can be several times too large, and even a large one may not be real."], "caution": "Some of these results are doubtful; see the notes after them.", "values": {"magnetic_order": "ferromagnetic", "kind_of_order_is_decided_in_this_method": true, "net_moment_μB_per_formula_unit": 8.1, "magnetisation_T": 0.4, "site_moments_μB": {"Ni": 1.24, "Rh": 1.33, "Pd1": 0.39, "Pd2": 0.4, "Pd3": 0.41, "Pd4": 0.41, "Pd5": 0.44, "Pd6": 0.44, "Pd7": 0.42}, "spin_polarisation_at_fermi_level_percent": -70, "list_of_orders": [{"order": "parallel spins", "energy_meV_per_magnetic_atom": 0}, {"order": "spins opposed in none of the Ni–Rh pairs at 2.74 Å, none at 4.75 Å and half of the Ni–Ni pairs at 9.02 Å", "energy_meV_per_magnetic_atom": 36}, {"order": "spins opposed in half of the Ni–Rh pairs at 2.74 Å, half at 4.75 Å and none of the Ni–Ni pairs at 9.02 Å", "energy_meV_per_magnetic_atom": 58}, {"order": "Ni opposed to Rh (spins opposed in all of the Ni–Rh pairs at 2.74 Å, all at 4.75 Å and none of the Ni–Ni pairs at 9.02 Å) (0.8 μB on Rh)", "energy_meV_per_magnetic_atom": 132}]}, "structure": {"cell": {"a": 9.02, "b": 5.489, "c": 9.532}, "sites": [["Ni", "2a", 0, 0, 0], ["Rh", "2a", 0, 0, 0.4987], ["Pd", "2b", 0.5, 0, 0.1652], ["Pd", "2b", 0.5, 0, 0.6652], ["Pd", "4c", 0.2471, 0, 0.8337], ["Pd", "4c", 0.2484, 0, 0.3332], ["Pd", "4d", 0, 0.2492, 0.2502], ["Pd", "4e", 0.5, 0.2494, 0.9157], ["Pd", "8f", 0.2435, 0.2493, 0.0811]], "relaxed_in": "r²SCAN", "starting_structure": "a calculated one from the Alexandria database"}, "ground_state": {"method": "r²SCAN", "program": "dft", "energy_above_hull_meV_per_atom": 34}, "notes_on_the_results": {"notes": ["By their coarse meshes of k-points, the list's energies can be several meV off.", "The polarisation is averaged over about 0.1 eV, and is negative since it favours the minority spin.", "This is the lowest state found from 17 collinear starts. The list's distances and energies, per Ni or Rh atom, are from rougher runs with fewer k-points, on the structure relaxed from parallel spins. With the full k-points, and relaxed only where that promised a gain, the best other state of short period (spins opposed in none of the Ni–Rh pairs at 2.74 Å, none at 4.75 Å and all of Ni–Ni at 9.02 Å) lies 73 meV per Ni or Rh atom higher. An order that turns over less often, as with two layers up and two down, or unevenly, as with one spin in four, lies closer to parallel spins, at +36 meV per Ni or Rh atom in the rougher runs, but isn't counted as the best other state. At least one more order whose period is longer than the shortest in its direction lies closer too, and isn't counted either. The list leaves out further states, from +73 up.", "The ground state leaves out spin–orbit coupling, which is strong on Rh, and can change or remove the moments, and with them the order and any gap."]}}